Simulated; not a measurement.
{"formula": "BaSr3Bi2O", "space_group": "I4mm", "property": "infrared spectrum", "method": {"name": "r²SCAN+rVV10, from the harmonic vibrations at Γ and the Born charges, with the response to a field in r²SCAN", "program": "dft", "known_error": "In our tests of r²SCAN on 200 measured infrared and Raman lines of 41 crystals, half of the frequencies were within 1.6% and nine in ten within 7%, soft ones worst, but no intensity was compared with a measurement."}, "notes": ["By symmetry, the optical modes are B1, seen in Raman spectra alone; and 5A1 + 6E, seen in both Raman and infrared spectra.", "Only a few kinds of bond are examined in naming a mode's motion, so it may also stretch others.", "The lines are at their harmonic, transverse frequencies. Stability away from Γ wasn't calculated. Intensities are areas, averaged over directions and for a mole of the formula as it's written. A relative one has the largest as 100, and is null where symmetry forbids the line. Brackets give the direction of the field that is absorbed. Only the main shares of the kinetic energy are given.", "The remaining notes are on the crystal's structure and ground state.", "The ground state's two gaps alone don't show whether spin–orbit coupling has inverted the bands.", "Without spin–orbit coupling, the gap in r²SCAN+rVV10 of a compound of Pb, Bi or Po can be far wider than the real one, as it is in PbTe and Bi₂Te₃.", "With spin–orbit coupling a gap in r²SCAN+rVV10 is usually too narrow, unless the bands are inverted, so it needn't be nearer the real one than the gap without."], "caution": "Some of these results are doubtful; see the notes after them.", "values": {"infrared_active_lines": 11, "strongest_line_cm-1": 263, "its_intensity_km_per_mol": 1512, "total_intensity_km_per_mol": 2823, "highest_polar_longitudinal_frequency_cm-1": 301, "lines": [{"frequency_cm-1": 50, "symmetry": "E (⊥ c)", "relative_intensity": 0, "raman_active": true, "kinetic_energy": "Bi 68%, Ba 24%"}, {"frequency_cm-1": 75, "symmetry": "A1 (∥ c)", "relative_intensity": 5, "raman_active": true, "kinetic_energy": "Bi 66%, Ba 31%"}, {"frequency_cm-1": 82, "symmetry": "E (⊥ c)", "relative_intensity": 12, "raman_active": true, "kinetic_energy": "Ba 47%, Bi 32%, Sr 21%"}, {"frequency_cm-1": 87, "symmetry": "E (⊥ c)", "relative_intensity": 18, "raman_active": true, "kinetic_energy": "Sr 60%, Bi 37%"}, {"frequency_cm-1": 89, "symmetry": "A1 (∥ c)", "relative_intensity": 0, "raman_active": true, "kinetic_energy": "Sr 42%, Ba 33%, Bi 19%"}, {"frequency_cm-1": 95, "symmetry": "B1", "relative_intensity": null, "raman_active": true, "kinetic_energy": "Sr 100%"}, {"frequency_cm-1": 95, "symmetry": "E (⊥ c)", "relative_intensity": 0, "raman_active": true, "kinetic_energy": "Sr 77%"}, {"frequency_cm-1": 100, "symmetry": "A1 (∥ c)", "relative_intensity": 12, "raman_active": true, "kinetic_energy": "Bi 61%, Sr 22%, Ba 17%"}, {"frequency_cm-1": 134, "symmetry": "A1 (∥ c)", "relative_intensity": 0, "raman_active": true, "kinetic_energy": "Sr 89%"}, {"frequency_cm-1": 155, "symmetry": "E (⊥ c)", "relative_intensity": 4, "raman_active": true, "kinetic_energy": "Sr 99%"}, {"frequency_cm-1": 252, "symmetry": "A1 (∥ c)", "relative_intensity": 36, "raman_active": true, "kinetic_energy": "O 82%", "motion": "stretches Sr–O"}, {"frequency_cm-1": 263, "symmetry": "E (⊥ c)", "relative_intensity": 100, "raman_active": true, "kinetic_energy": "O 96%", "motion": "stretches Sr–O"}]}, "structure": {"cell": {"a": 5.041, "c": 17.966}, "sites": [["Ba", "2a", 0, 0, 0], ["Sr", "2a", 0, 0, 0.3346], ["Sr", "4b", 0, 0.5, 0.1768], ["Bi", "2a", 0, 0, 0.5391], ["Bi", "2a", 0, 0, 0.8094], ["O", "2a", 0, 0, 0.1913]], "relaxed_in": "r²SCAN+rVV10", "starting_structure": "a calculated one, made by putting other elements into a structure from the Materials Project or the Crystallography Open Database and relaxing it with the learned potential PET-OMat"}, "ground_state": {"method": "r²SCAN+rVV10", "program": "dft", "energy_above_hull_meV_per_atom": 0, "magnetic_order": "none"}, "notes_on_the_results": {"notes": ["The Born charges, as means over directions and each element's atoms, are 2.35 for Ba, 2.34 for Sr, −3.09 for Bi and −3.20 for O.", "Spin–orbit coupling more than halves the gap in r²SCAN+rVV10, so these values, which leave it out, may be far off."]}, "run_times": {"this_property": ["r²SCAN+rVV10 finite-difference Γ-point phonons with their ground state (7 atoms, 100 k-points): 39 s on 16 vCPUs (Intel Xeon).", "r²SCAN DFPT permittivity and Born charges with their ground state (7 atoms, 100 k-points, 1,600-point k-mesh for the density and further k-points of its own for the field's response): 66 s on 16 vCPUs (Intel Xeon 6975P-C).", "Together these used 28 vCPU-minutes."]}}